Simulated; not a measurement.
{"formula": "Ba2Gd2Co4O11", "space_group": "P2/m", "property": "magnetic moments under pressure", "method": {"name": "r²SCAN+U (U = 2.3 eV on Co), from cells of slightly less and more volume with the shape and atoms relaxed, at 0 K", "program": "dft", "known_error": "In our tests of r²SCAN on three strongly magnetic metals, the net moment's fall with pressure was within 12% of the measured one in two of them, but three times too small in YFe₂, and in 29 crystals whose d ln m/d ln V was 1 or more, another meta-GGA found no magnetic order in half, and typically differed by a factor of two in the rest."}, "notes": ["The remaining notes are on the crystal's structure and ground state.", "r²SCAN+U can choose the wrong magnetic order, or give one to a crystal that really has none.", "With a U, an order of the d orbitals can distort a crystal far more than it really does."], "caution": "The crystal's structure or ground state is in some doubt; see the notes after the results.", "values": {"log_moment_slope_with_log_volume": 0.1, "hydrostatic_bulk_modulus_GPa": 148}, "structure": {"cell": {"a": 7.612, "b": 3.911, "c": 7.815, "beta": 90.27}, "sites": [["Ba", "2m", 0.0002, 0, 0.7504], ["Gd", "2m", 0.4974, 0, 0.7717], ["Co", "2n", 0.2528, 0.5, 0.0012], ["Co", "2n", 0.2571, 0.5, 0.4992], ["O", "1b", 0, 0.5, 0], ["O", "1e", 0.5, 0.5, 0], ["O", "1f", 0, 0.5, 0.5], ["O", "2m", 0.2746, 0, 0.9999], ["O", "2m", 0.3062, 0, 0.5025], ["O", "2n", 0.2984, 0.5, 0.7295], ["O", "2n", 0.3048, 0.5, 0.2723]], "relaxed_in": "r²SCAN+U (U = 2.3 eV on Co)", "starting_structure": "a calculated one from the Materials Project"}, "ground_state": {"method": "r²SCAN+U", "program": "dft", "energy_above_hull_meV_per_atom": 54, "magnetic_order": "antiferromagnetic", "kind_of_order_is_decided_in_this_method": false}, "notes_on_the_results": {"notes": ["With 2% less and more volume (steps of 0.02 in ln V), and the shape and atoms relaxed, in the same magnetic order, the pressure changes by +3.09 and −2.81 GPa, which is a bulk modulus of 148 GPa. Each 1% of volume changes a by 0.40%, b by 0.27% and c by 0.33%, and the angles too.", "The integral of the spin density's size, which is 1.36 μB per atom, changes by −0.20% when squeezed and by +0.21% when stretched, so d ln m/d ln V is 0.10.", "The remaining notes are on the crystal's structure and ground state.", "The crystal's structure is within 0.1 Å of space group Pmmm.", "The crystal's relaxation began in space group Pmmm with 19 atoms in the primitive cell, and didn't keep that symmetry.", "The magnetic order is undecided, since the lowest states are too close to rank with confidence.", "The crystal comes out as a metal with its U, which suits insulators: a U favours moments, and an order of charges or orbitals that would open a gap can be missed."]}, "run_times": {"this_property": ["r²SCAN+U relaxation in a fixed cell, 7 runs (38 atoms, 200 k-points, spin-polarised): from 3.5 min (2 steps) to 9.3 min (5 steps) on 16 vCPUs, summing to 45 min."]}}